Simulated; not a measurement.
{"material": "amorphous SiO₂/largely crystalline HfO₂ with an oxide layer of 75% Mg and 25% Sc", "family": "dipole layers between amorphous silica and largely crystalline hafnia", "design": {"dopant": "Mg", "codopant": "Sc", "share": 25}, "added_cations_1e14_per_cm2": {"Mg": 5.44, "Sc": 1.81}, "method": "Learned potentials made this structure. NEP89 quenched the two films, and PET-MAD relaxed them, and then, with every mass set to 25 u, melted the middle of the stack at 5000 K, held it at 3200 K for 4.5 ps, cooled it to 1400 K in 9 ps and then to 100 K, and relaxed it. r²SCAN at 500 eV (PAW, Γ point, dipole correction) then relaxed it for up to 12 steps, towards 0.12 eV/Å. Atoms tagged 0 stayed where the potentials put them, and those tagged 2 moved as one body. The undoped stacks' and crystalline oxides' values were calculated beforehand in the DFT code, with the same PAW files. A threshold shift is the vacuum step of a blank, which is the same stack with a layer of HfO₂, less this stack's.", "check_against_measurements": "This method missed its check: for six elements, differences between mean shifts were 0.32 V off, where 0.25 was allowed and predicting no change gives 0.44. That supports a large change's direction, and not its size. The other quantities are unchecked. Measured with Sc alone, in other stacks: −0.05 V for a whole film of its oxide, with fixed charge taken out (Adachi et al., ECS Transactions 11(4), 157, 2007).", "limits": "There is no silicon channel, gate metal or fixed charge, and the layer was put at the interface by hand. The potentials have no explicit long-range electrostatics. PET-MAD's energies favour large dipoles more than r²SCAN's do, so it probably exaggerates differences between layers. The slab's free faces can set its gap. The melt's height is fixed by an assumed volume for each oxide, which the added thickness mostly repeats.", "note": "This is one small glass. Its step scatters from glass to glass by 0.6 to 1.2 V, depending on the layer, so only the mean of many is a prediction. A state's shares are as the DFT code divides it among the atoms, and another division would give other shares.", "zero_of_the_shifts": "The blank only adds HfO₂ to HfO₂, which should shift nothing, yet its vacuum step lies 0.26 ± 0.05 V from that of the stack with no layer, for an unknown cause. So the zero of these shifts is unsure by about that much, and those from the blank were mostly more negative than the measured ones.", "threshold_shift_of_all_cells_V": {"mean": -0.385, "standard_error": 0.079, "cells": 128, "mean_from_the_stack_with_no_layer": -0.121}, "r2SCAN": {"vacuum_step_hafnia_less_silica_eV": 0.193, "slab_gap_eV": 4.128, "highest_filled_state_shares": {"O": 0.95, "Si": 0.0, "Hf": 0.05, "Sc": 0.0, "Mg": 0.0}, "lowest_empty_state_shares": {"O": 0.68, "Si": 0.27, "Hf": 0.0, "Sc": 0.0, "Mg": 0.05}, "threshold_shift_V": -1.531, "largest_force_left_eV_per_angstrom": 0.077, "dopants": {"Mg": {"effective_coordination_number": 3.8, "oxygen_bond_angstrom": 1.984, "share_of_its_oxygens_on_Si": 0.79, "share_of_its_oxygens_on_Hf": 0.26}, "Sc": {"effective_coordination_number": 5.49, "oxygen_bond_angstrom": 2.123, "share_of_its_oxygens_on_Si": 0.75, "share_of_its_oxygens_on_Hf": 0.5}}, "Si_O_Si_bridges": 39, "oxygens_on_one_Si": 17, "O_O_bonds": 0}, "structure_from_the_learned_potentials": {"cell_angstrom": [10.5, 10.5, 28.0], "elements": "O Si O O O O Si O O O Si O O O Si O O Si O Si O Si O O O Si O Si Si O Si Si O O O O Si O O O O O Si O O O O O Si Si Si Si O O O O O O O O Si O O Si Si Si O O Si O Si O Hf O O O Hf Hf Hf O O O Hf Hf O O O Hf Hf O O Hf O O O O Hf O O Hf Hf Hf O O O O O O Hf O Hf O O O O O Hf O Hf Hf O Hf O Hf O O O O O O Hf O Hf O O O O O Hf Hf O O O O O O O Sc O Mg Sc O O Mg Mg Mg O Mg O O Mg", "tags": "10101111011001011011101010001011110111000010000100101010010000010110110022222221112212211212111112211222112221112121212121212121221122121211121111111111111111111", "positions_angstrom": [[7.621, 9.481, 14.579], [9.276, 6.598, 8.809], [3.059, 0.314, 11.358], [2.996, 5.014, 5.092], [7.167, 2.063, 11.321], [9.854, 9.277, 10.337], [0.373, 3.707, 13.868], [9.059, 0.495, 12.151], [1.563, 6.036, 6.823], [9.244, 6.346, 10.388], [0.007, 1.19, 12.0], [9.256, 2.443, 7.376], [2.486, 1.594, 8.816], [3.711, 0.727, 17.21], [8.118, 1.306, 7.265], [7.236, 10.0, 10.658], [5.228, 3.319, 12.223], [5.619, 5.34, 8.363], [5.999, 0.831, 13.401], [3.665, 0.517, 9.931], [7.36, 3.203, 13.896], [3.418, 9.474, 7.346], [5.11, 9.889, 15.455], [8.483, 7.932, 8.29], [8.582, 8.332, 12.422], [4.455, 5.193, 5.794], [5.246, 6.572, 5.432], [1.819, 4.564, 6.159], [8.532, 8.229, 14.09], [4.248, 5.209, 7.452], [6.083, 9.827, 14.129], [1.374, 2.656, 9.78], [6.211, 4.379, 17.142], [2.333, 3.44, 10.717], [0.328, 7.123, 8.755], [2.052, 7.249, 14.566], [8.695, 9.621, 11.334], [3.077, 9.87, 13.889], [0.644, 3.569, 8.663], [4.739, 2.2, 7.509], [10.146, 8.079, 6.381], [4.772, 8.794, 6.77], [0.664, 7.423, 15.302], [6.522, 4.073, 7.843], [7.016, 1.912, 6.231], [3.622, 9.763, 8.948], [6.17, 6.789, 7.89], [5.131, 1.107, 10.013], [5.922, 2.996, 6.752], [5.887, 7.631, 6.517], [6.76, 0.988, 10.178], [8.675, 8.676, 6.865], [0.166, 2.591, 12.728], [8.685, 10.321, 6.913], [0.394, 1.552, 10.43], [0.257, 4.085, 6.056], [2.465, 3.141, 6.68], [10.051, 8.463, 14.662], [2.119, 8.528, 7.199], [7.323, 1.287, 8.68], [10.026, 3.853, 7.509], [3.101, 0.407, 6.613], [5.366, 3.873, 5.492], [5.462, 4.88, 11.57], [0.922, 7.451, 7.262], [6.508, 2.352, 12.826], [6.805, 5.524, 12.136], [9.201, 5.213, 7.91], [2.289, 9.787, 12.463], [5.391, 5.081, 9.933], [3.167, 1.871, 7.361], [7.318, 8.254, 6.027], [9.477, 2.62, 21.379], [8.122, 9.624, 22.839], [2.871, 6.12, 22.849], [8.121, 6.12, 22.841], [9.49, 6.119, 21.372], [6.82, 4.368, 22.478], [9.489, 9.622, 21.37], [9.119, 6.042, 19.273], [3.936, 9.584, 19.23], [6.253, 0.964, 17.291], [1.575, 7.87, 22.479], [6.826, 7.871, 22.47], [3.64, 4.578, 17.224], [8.063, 0.884, 20.889], [5.672, 2.622, 22.907], [10.308, 6.072, 17.636], [7.677, 7.868, 18.806], [2.813, 4.363, 20.898], [4.318, 2.674, 15.487], [1.567, 0.872, 22.486], [1.962, 4.073, 13.965], [1.36, 9.556, 18.927], [6.263, 7.911, 17.259], [7.92, 6.72, 14.287], [5.221, 9.69, 17.578], [0.419, 2.62, 22.908], [5.342, 4.368, 21.094], [5.069, 2.652, 17.387], [2.429, 4.367, 18.796], [4.237, 6.121, 21.376], [0.094, 4.368, 21.096], [5.682, 6.126, 22.899], [1.985, 8.402, 11.758], [9.183, 2.663, 19.13], [2.826, 7.873, 20.895], [5.341, 0.874, 21.094], [4.225, 2.622, 21.386], [0.936, 4.356, 17.4], [2.448, 0.857, 18.746], [3.949, 6.24, 19.17], [5.683, 9.619, 22.9], [9.818, 4.872, 13.363], [5.352, 7.872, 21.082], [1.023, 0.85, 17.15], [6.82, 0.873, 22.478], [6.609, 2.676, 19.032], [4.237, 9.622, 21.378], [10.389, 2.571, 17.421], [2.863, 2.623, 22.867], [2.58, 7.9, 18.739], [8.064, 4.362, 20.89], [7.656, 4.366, 18.767], [0.43, 6.124, 22.903], [1.395, 6.255, 18.941], [2.871, 9.624, 22.85], [1.358, 2.56, 18.967], [0.093, 0.875, 21.095], [2.812, 0.884, 20.9], [5.144, 6.151, 17.414], [6.678, 9.667, 19.038], [1.568, 4.368, 22.485], [8.114, 2.622, 22.858], [1.001, 7.965, 16.87], [0.104, 7.871, 21.086], [9.043, 0.832, 17.241], [8.077, 7.873, 20.885], [7.72, 0.962, 18.775], [10.28, 9.677, 17.605], [8.871, 4.465, 17.126], [0.429, 9.618, 22.902], [6.608, 6.109, 18.956], [9.199, 9.698, 19.277], [4.244, 5.617, 12.325], [9.093, 7.911, 17.415], [10.187, 3.182, 15.27], [8.573, 4.564, 14.993], [3.743, 8.022, 17.063], [0.532, 7.857, 10.675], [3.81, 8.088, 14.898], [10.325, 6.073, 15.596], [5.475, 8.46, 13.475], [3.724, 0.85, 15.166], [5.923, 6.538, 13.628], [8.645, 5.994, 12.176], [4.759, 6.195, 15.255], [2.997, 4.129, 12.316], [3.88, 2.643, 19.11], [0.971, 0.167, 12.749], [3.506, 4.477, 15.251]]}, "structure_after_r2SCAN": {"cell_angstrom": [10.5, 10.5, 28.0], "elements": "O Si O O O O Si O O O Si O O O Si O O Si O Si O Si O O O Si O Si Si O Si Si O O O O Si O O O O O Si O O O O O Si Si Si Si O O O O O O O O Si O O Si Si Si O O Si O Si O Hf O O O Hf Hf Hf O O O Hf Hf O O O Hf Hf O O Hf O O O O Hf O O Hf Hf Hf O O O O O O Hf O Hf O O O O O Hf O Hf Hf O Hf O Hf O O O O O O Hf O Hf O O O O O Hf Hf O O O O O O O Sc O Mg Sc O O Mg Mg Mg O Mg O O Mg", "tags": "10101111011001011011101010001011110111000010000100101010010000010110110022222221112212211212111112211222112221112121212121212121221122121211121111111111111111111", "positions_angstrom": [[7.255, 9.808, 14.406], [9.276, 6.598, 8.809], [2.876, 0.472, 11.268], [2.996, 5.014, 5.092], [6.998, 2.261, 11.221], [9.639, 9.376, 10.267], [-0.02, 4.026, 13.669], [8.827, 0.634, 12.045], [1.563, 6.036, 6.823], [9.178, 6.432, 10.38], [-0.274, 1.416, 11.914], [9.256, 2.443, 7.376], [2.486, 1.594, 8.816], [3.176, 1.225, 16.957], [8.118, 1.306, 7.265], [7.001, 10.11, 10.632], [5.013, 3.516, 12.098], [5.619, 5.34, 8.363], [5.681, 1.124, 13.23], [3.578, 0.562, 9.883], [7.096, 3.466, 13.761], [3.418, 9.474, 7.346], [4.748, 10.301, 15.29], [8.483, 7.932, 8.29], [8.284, 8.484, 12.329], [4.455, 5.193, 5.794], [5.246, 6.572, 5.432], [1.819, 4.564, 6.159], [8.153, 8.527, 14.004], [4.248, 5.209, 7.452], [5.717, 10.151, 13.985], [1.323, 2.647, 9.782], [5.66, 4.875, 16.932], [2.285, 3.397, 10.729], [0.328, 7.123, 8.755], [1.656, 7.651, 14.441], [8.479, 9.75, 11.248], [2.774, 10.227, 13.797], [0.644, 3.569, 8.663], [4.739, 2.2, 7.509], [10.146, 8.079, 6.381], [4.772, 8.794, 6.77], [0.264, 7.844, 15.154], [6.522, 4.073, 7.843], [7.016, 1.912, 6.231], [3.622, 9.763, 8.948], [6.17, 6.789, 7.89], [5.008, 1.229, 9.953], [5.922, 2.996, 6.752], [5.887, 7.631, 6.517], [6.625, 1.115, 10.139], [8.675, 8.676, 6.865], [-0.251, 2.871, 12.552], [8.685, 10.321, 6.913], [0.228, 1.626, 10.351], [0.257, 4.085, 6.056], [2.465, 3.141, 6.68], [9.666, 8.885, 14.505], [2.119, 8.528, 7.199], [7.323, 1.287, 8.68], [10.026, 3.853, 7.509], [3.101, 0.407, 6.613], [5.366, 3.873, 5.492], [5.223, 5.084, 11.534], [0.922, 7.451, 7.262], [6.287, 2.587, 12.7], [6.504, 5.828, 12.107], [9.201, 5.213, 7.91], [2.02, 10.057, 12.38], [5.281, 5.166, 9.901], [3.167, 1.871, 7.361], [7.318, 8.254, 6.027], [8.831, 3.143, 21.141], [7.476, 10.147, 22.602], [2.226, 6.643, 22.612], [7.476, 6.643, 22.603], [8.844, 6.642, 21.135], [6.175, 4.89, 22.241], [8.844, 10.144, 21.133], [8.507, 6.562, 19.025], [3.32, 10.104, 18.996], [5.696, 1.465, 17.072], [0.929, 8.393, 22.242], [6.181, 8.394, 22.233], [3.091, 5.044, 17.011], [7.418, 1.407, 20.651], [5.026, 3.145, 22.67], [9.754, 6.553, 17.438], [7.125, 8.368, 18.559], [2.168, 4.886, 20.66], [3.865, 3.167, 15.202], [0.921, 1.395, 22.249], [1.566, 4.368, 13.761], [0.761, 10.057, 18.701], [5.719, 8.396, 17.049], [7.508, 7.049, 14.248], [4.67, 10.181, 17.399], [-0.226, 3.143, 22.671], [4.697, 4.891, 20.857], [4.515, 3.155, 17.181], [1.851, 4.855, 18.575], [3.592, 6.644, 21.139], [-0.552, 4.891, 20.858], [5.036, 6.648, 22.661], [1.73, 8.652, 11.724], [8.573, 3.178, 18.901], [2.18, 8.395, 20.657], [4.696, 1.397, 20.857], [3.58, 3.145, 21.148], [0.369, 4.843, 17.217], [1.88, 1.34, 18.498], [3.338, 6.735, 18.945], [5.037, 10.142, 22.663], [9.462, 5.207, 13.178], [4.707, 8.395, 20.845], [0.476, 1.329, 16.914], [6.174, 1.396, 22.24], [6.004, 3.182, 18.801], [3.591, 10.145, 21.141], [9.846, 3.042, 17.222], [2.217, 3.146, 22.63], [1.974, 8.395, 18.512], [7.418, 4.884, 20.653], [7.078, 4.858, 18.531], [-0.216, 6.647, 22.666], [0.796, 6.747, 18.754], [2.225, 10.146, 22.613], [0.773, 3.032, 18.752], [-0.552, 1.398, 20.858], [2.167, 1.407, 20.662], [4.592, 6.637, 17.254], [6.098, 10.168, 18.828], [0.923, 4.89, 22.248], [7.468, 3.145, 22.62], [0.514, 8.414, 16.712], [-0.542, 8.394, 20.848], [8.487, 1.334, 17.017], [7.431, 8.396, 20.648], [7.144, 1.468, 18.539], [9.714, 10.174, 17.368], [8.334, 4.938, 16.886], [-0.216, 10.141, 22.664], [6.021, 6.608, 18.755], [8.596, 10.194, 19.018], [3.951, 5.767, 12.238], [8.552, 8.401, 17.151], [9.789, 3.57, 15.086], [8.186, 4.947, 14.811], [3.218, 8.5, 16.868], [0.327, 7.969, 10.672], [3.418, 8.49, 14.779], [9.912, 6.499, 15.397], [5.103, 8.803, 13.318], [3.37, 1.289, 14.965], [5.515, 6.883, 13.512], [8.327, 6.337, 12.078], [4.302, 6.63, 15.087], [2.873, 4.13, 12.328], [3.284, 3.137, 18.878], [0.745, 0.487, 12.693], [3.009, 4.98, 15.058]]}, "run_times": ["melt and quench of 2 cells with the learned potential PET-MAD, 64 runs (161 atoms): 1,972 to 5,791 s each on 4 vCPUs (AMD EPYC, Intel Xeon).", "r²SCAN relaxation, 128 runs (161 atoms): 85 to 767 s each on 16 vCPUs (AMD EPYC, Intel Xeon).", "HSE06 single point, 4 runs (161 atoms): 411 to 1,130 s each on 16 vCPUs (AMD EPYC, Intel Xeon)."]}